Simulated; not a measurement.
{"step": "CHCHCHCHCHC* → CHCHCHC* + C2H2*", "face": "γ-TiAl(110)", "about": "Part of a network of reactions for the thermal atomic layer deposition of TiAl on itself. The slab was cut from the crystal at rev-vdW-DF2's lattice (a = 2.808, c = 4.064 Å), and is 8.4 Å thick, with its lowest 57% of atoms held and Al outermost. Its indices are those of the usual four-atom cell, whose a is √2 times that one. In rev-vdW-DF2 it had the lowest surface energy, by only 1 to 3%, of 8 endings of 5 low-index faces that aren't polar, each in its smallest cell, at chemical potentials midway between those of the film's equilibria with its two neighbouring solids. In rev-vdW-DF2's tests of this slab with Cl, CO and an adatom, a finer k-mesh than the energies' moved an energy of adsorption by up to 0.02 eV (1.3%), a wider cell (where the site was the same) by 0.02 eV (1.4%), and more held layers by 0.09 eV (6.0%), where the percentages are of those energies' mean size. The film is taken to be this form of the crystal, though it may grow in another, or be amorphous. The clean slab has no moment in rev-vdW-DF2, but r²SCAN+rVV10 has a magnetic state that is 5 meV an atom lower, which isn't used.", "method": "Plane-wave PAW DFT in our DFT code. rev-vdW-DF2 made the structures and vibrations, from starts that learned potentials proposed, and r²SCAN+rVV10, optB88-vdW and RPBE are single points on those structures. optB88-vdW is close kin to rev-vdW-DF2, so their agreement shows little, and RPBE has no dispersion, so it binds large fragments too weakly. A star marks what is adsorbed. Each fragment is alone in its cell on a clean face, where a film that grows is crowded and rough. Energies are electronic, with no zero-point energy unless they say so. The slab is Al48Ti36, with its lowest 48 atoms held, in a cell of 1.37 nm² by 25 Å, with a dipole correction. Its k-mesh is 2×2 shifted for structures and 3×3 for energies, which are extrapolated from a Gaussian smearing of 0.2 eV. Each energy had a search for lower electronic states. rev-vdW-DF2's also tested for a magnet, and the other methods have spin only where it found one. Wavenumbers are with the slab held still, so by the reduced mass the stretch of a bond to one of its atoms is too low, by up to about half where that atom is much the lighter. Reactants and products are each at their lowest found, and apart, from runs that aren't among those timed here. Atoms count as bonded within 1.22 times the sum of their covalent radii plus 0.1 Å, and hollows of different stacking aren't told apart.", "search": "The learned potential PET-MAD began 18 scans and 40 guesses with the bonds half made, and refined the lowest, which it also tried at 24 other places. Another learned potential climbed from 32 copies of the lowest tops. DFT tried 1 of the lowest paths, and a lower one may exist. Moves between sites and conformers are taken to be faster than the step. One calculator jumped between all these structures, which is the likely cause of any warning on its trajectory's energy.", "known_errors": ["Against 15 barriers of small molecules on Ru, Rh, Ir and NiAl, derived from measurements (three are those of functionals that match molecular beams, one of them RPBE), the mean absolute error was 0.41 eV (46% of the mean size) in rev-vdW-DF2, 0.50 (55%) in r²SCAN+rVV10, 0.35 (39%) in optB88-vdW and 0.16 (18%) in RPBE. On average rev-vdW-DF2 put the 7 from the gas 0.56 eV (77%) too low, the 5 splittings on the surface 0.29 eV (31%) too low and the 3 recombinations 0.28 eV (22%) too high. In rev-vdW-DF2, 29 differences between them of over 0.2 eV (0.87 on average) were 58% off, and 86% had the right sign. So rev-vdW-DF2 missed our pass mark (0.2 eV and 25%, with differences under 50% off and 85% right in sign). RPBE met it. Trends between faces are barely tested. No measured case had a halogen, a precursor or a large ligand, or was on Mo or a silicide.", "A random 162 steps were searched again on PET-MAD alone, about three times as hard and from another seed. In rev-vdW-DF2 its top was over 0.1 eV lower (about 14% of a typical barrier) in 24, and that much higher in 11. Only 10 of the lower ones were converged saddles that lead to the products, and those were at most 0.5 eV lower.", "As a test of the program alone, VASP made r²SCAN+rVV10 single points on the same structures for 1099 steps of smaller fragments without spin. Its barriers differed from our DFT code's by a mean 0.004 eV (0.6% of their mean size), and by at most 0.03."], "outcome": "The top is a saddle that was converged on DFT's forces, with a negative curvature along its mode. DFT relaxations from its two sides gave the structures before and after it. Those could stop at 0.05 eV/Å, so either may be a shelf and no true minimum.", "top_above_the_reactants_eV": {"rev-vdW-DF2": 0.95, "r²SCAN+rVV10": 0.96, "optB88-vdW": 0.89, "RPBE": 0.86, "range": "0.10 eV, 11% of their mean size (0.07 eV without RPBE)"}, "reaction_energy_eV": {"rev-vdW-DF2": -0.67, "r²SCAN+rVV10": -0.75, "optB88-vdW": -0.64, "RPBE": -0.52, "range": "0.23 eV, 36% of their mean size (0.11 eV without RPBE)", "signs": "agree"}, "rates": {"about": "By transition-state theory, at kT/h over the highest in free energy of the top and the two sides, with no tunnelling, diffusion or count of equivalent paths. Where two fragments meet, a constant is per site, and is to be multiplied by both coverages. The adsorbate's atoms vibrate harmonically on a rigid slab, with imaginary modes and those under 50 cm⁻¹ raised to that, which understates the entropy of what is loosely bound.", "°C": [200, 300, 400], "forward": {"rev-vdW-DF2_zero_point_change_to_the_top_eV": -0.06, "rev-vdW-DF2_prefactor_over_the_top_at_300_°C_per_s": "1.9e+13", "log10_rate_constant_per_s": {"rev-vdW-DF2": [3.7, 5.5, 6.7], "r²SCAN+rVV10": [3.6, 5.4, 6.6], "optB88-vdW": [4.4, 6.0, 7.2], "RPBE": [4.6, 6.2, 7.3], "range": [1.0, 0.8, 0.7], "range_without_RPBE": [0.8, 0.6, 0.6]}}, "backward": {"rev-vdW-DF2_zero_point_change_to_the_top_eV": 0.0, "rev-vdW-DF2_prefactor_over_the_top_at_300_°C_per_s": "1.1e+13", "log10_rate_constant_per_s": {"rev-vdW-DF2": [-4.2, -1.2, 1.0], "r²SCAN+rVV10": [-5.2, -1.9, 0.3], "optB88-vdW": [-3.3, -0.4, 1.6], "RPBE": [-1.7, 0.9, 2.7], "range": [3.5, 2.8, 2.4], "range_without_RPBE": [1.9, 1.5, 1.3]}}}, "in_rev-vdW-DF2": {"apart": {"CHCHCHCHCHC*": "C to 2 Al and 2 Ti (×2); C to 1 Al (×2); C to 1 Al and 1 Ti", "C2H2*": "C to 2 Al and 1 Ti; C to 2 Al and 2 Ti", "CHCHCHC*": "C to 2 Al and 2 Ti (×2); H to 1 Ti"}, "along_the_path": {"before": {"eV_against_the_top_on_the_structures_mesh": -0.84, "parting_C6–C8_Å": 1.55, "bonded": "C to 2 Al and 2 Ti; C to 1 Al (×2); C to 1 Al and 1 Ti; C to 1 Al and 2 Ti; H to 1 Ti"}, "top": {"eV_against_the_top_on_the_structures_mesh": 0.0, "parting_C6–C8_Å": 2.25, "bonded": "C to 2 Al and 2 Ti (×2); C to 1 Al; C to 2 Al and 1 Ti"}, "after": {"eV_against_the_top_on_the_structures_mesh": -0.9, "parting_C6–C8_Å": 3.73, "bonded": "C to 2 Al and 2 Ti; C to 1 Al; C to 2 Al; C to 2 Al and 1 Ti; C to 1 Al and 2 Ti; H to 1 Ti"}}, "at_the_top": {"bonds_to_the_slab_Å": {"C1–Ti(s)": [2.04, 2.36], "C1–Al(s)": [2.1, 2.14], "C6–Al(s)": [1.96], "C8–Al(s)": [2.08, 2.3], "C8–Ti(s)": [2.35], "C10–Ti(s)": [2.19, 2.24], "C10–Al(s)": [2.31, 2.33]}, "own_bonds_Å": {"C1–C2": 1.44, "C2–C4": 1.41, "C4–C6": 1.4, "C8–C10": 1.47}, "bader_charge_e": -4.41, "bader_charges_e": {"C1": -1.67, "C2": -0.11, "C4": -0.04, "C6": -0.63, "C8": -0.9, "C10": -1.16}, "work_function_eV": {"clean": 4.29, "with_it": 4.03}, "d_band_centre_of_the_bonded_atoms_when_clean_eV": 1.13, "largest_move_of_a_slab_atom_Å": 0.58, "wavenumbers_cm-1": "265i 120 136 190 277 295 330 354 379 424 442 481 542 618 684 739 788 821 903 917 996 1045 1112 1123 1185 1230 1363 1408 2878 2977 2981 2987 3021", "structure_Å": "C1 0.00 0.00 0.37; C2 0.06 0.10 1.81; H3 -0.36 0.99 2.30; C4 0.72 -0.82 2.64; H5 0.71 -0.59 3.71; C6 1.48 -1.91 2.19; H7 2.08 -2.40 2.97; C8 3.18 -1.14 0.94; H9 3.56 -0.68 1.86; C10 3.84 -2.38 0.51; H11 4.18 -3.01 1.36; Ti(s) -0.07 -1.08 -1.35; Ti(s) -0.05 1.67 -1.29; Al(s) 2.04 0.32 0.02; Al(s) -2.10 0.28 0.06; Al(s) 1.55 -2.66 0.38; Ti(s) 3.98 -1.12 -1.27; Ti(s) 3.90 -3.85 -1.19; Al(s) 6.12 -2.47 0.03"}}, "run_times": ["a search for a fragment's poses with the learned potential PET-MAD (95 atoms): 1,162 s on 16 vCPUs (Intel Xeon).", "a search for a step's saddles with the learned potential PET-MAD (95 atoms): 1,161 s on 16 vCPUs (AMD EPYC).", "rev-vdW-DF2 search for a saddle and its ends in our DFT code, with the learned potential PET-MAD choosing the steps (95 atoms): 826 s on 16 vCPUs (Intel Xeon).", "rev-vdW-DF2 relaxation of a slab in our DFT code (84 atoms): 24 s on 16 vCPUs (AMD EPYC).", "rev-vdW-DF2 single point on a slab in our DFT code, with a search for lower electronic states, 3 runs (84 to 95 atoms): 22 to 429 s each on 16 vCPUs (AMD EPYC).", "r²SCAN+rVV10 single point on a slab in our DFT code, with a search for lower electronic states, 2 runs (84 to 95 atoms): 85 to 348 s each on 16 vCPUs (AMD EPYC, Intel Xeon).", "optB88-vdW single point on a slab in our DFT code, with a search for lower electronic states, 2 runs (84 to 95 atoms): 35 to 123 s each on 16 vCPUs (AMD EPYC, Intel Xeon).", "RPBE single point on a slab in our DFT code, with a search for lower electronic states, 2 runs (84 to 95 atoms): 26 to 110 s each on 16 vCPUs (AMD EPYC, Intel Xeon).", "searches for saddles and their ends with a learned potential, and not DFT (95 atoms): 23 s on one shared H100.", "rev-vdW-DF2 force constants of an adsorbate by finite differences in our DFT code, 2 runs (95 atoms): 373 to 1,318 s each on 16 vCPUs (AMD EPYC, Intel Xeon)."]}